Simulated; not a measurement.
{"formula": "Pr4Mn2As5", "space_group": "P-3m1", "property": "relaxed structure and formation energy", "method": {"name": "r²SCAN", "program": "our DFT code", "known_error": "On magnetic metals in our tests, it missed measured formation enthalpies by 0.08 eV per atom and volumes by 2% on average. Its competing phases and elements may have used any of our builds. Put on one zero, their energies agreed within 0.13 meV per atom in nine of ten, but about one magnetic run in fifty ended in another state."}, "notes": ["A learned potential took the relaxation's first steps, and DFT finished it. No distortion of lower symmetry was looked for, except any that an order of spins or orbitals brings, so the crystal may be unstable against one.", "The hull is built from a list of measured and predicted phases of these elements, in the same method. Most of those were relaxed by a learned potential and then loosely by DFT, which in a few left the potential's cell as it was.", "The states at the Fermi level are averaged over about 0.1 eV.", "A label such as Pr1 counts that element's sites, in the structure's order.", "Our list of phases has no other structure of this formula, so none was compared.", "Pr is calculated as trivalent, with its 4f electrons held in the core, so their moment and levels are left out. Its PAW file is pslibrary's, regenerated with an added f projector that was set by agreement with VASP.", "Holding 4f in the core leaves false steps in formation energy from one lanthanide to the next. The energy above the hull mostly cancels these steps. A frozen 4f shell overstates the lanthanides' contraction.", "r²SCAN can give a metal moments that are too large, or that the real one lacks, and can choose the wrong order."], "structure": {"cell": {"a": 4.282, "c": 17.558}, "sites": [["Pr", "2c", 0, 0, 0.2965], ["Pr", "2d", "1/3", "2/3", 0.099], ["Mn", "2d", "1/3", "2/3", 0.5489], ["As", "1a", 0, 0, 0], ["As", "2d", "1/3", "2/3", 0.4057], ["As", "2d", "1/3", "2/3", 0.7987]], "relaxed_in": "r²SCAN", "before_relaxation": {"source": "a calculated one from the Materials Project", "space_group": "P-3m1", "cell": {"a": 4.216, "c": 17.582}, "sites": [["Pr", "2c", 0, 0, 0.3021], ["Pr", "2d", "1/3", "2/3", 0.1008], ["Mn", "2d", "1/3", "2/3", 0.5478], ["As", "1a", 0, 0, 0], ["As", "2d", "1/3", "2/3", 0.41], ["As", "2d", "1/3", "2/3", 0.7972]]}}, "values": {"formation_energy_eV_per_atom": -1.406, "energy_above_hull_meV_per_atom": 0, "band_gap_eV": 0.0, "states_at_fermi_level_per_eV_per_atom": 0.27, "unenhanced_sommerfeld_coefficient_mJ_per_K2_per_mol_of_atoms": 0.63, "density_g_per_cm3": 6.24, "volume_Å3_per_atom": 25.34, "magnetic_order_without_4f_moments": "antiferromagnetic", "kind_of_order_is_decided_in_this_method": true, "net_moment_without_4f_moments_μB_per_formula_unit": 0.0, "dimensions_of_bonding": 3, "is_polar": false, "nearest_neighbours_Å": {"Mn–As": 2.51, "Pr–As": 2.98}, "neighbours": {"Pr1": "6 As (3 at 2.98 and 3 at 3.13 Å) [PrAs₆ octahedron]", "Pr2": "6 As (3 at 3.02 and 3 at 3.06 Å) [PrAs₆ octahedron]", "Mn": "4 As (1 at 2.51 and 3 at 2.60 Å) and 3 Mn at 3.01 Å [MnAs₄ tetrahedron]", "As1": "6 Pr at 3.02 Å", "As2": "4 Mn (1 at 2.51 and 3 at 2.60 Å) and 3 Pr at 3.13 Å", "As3": "6 Pr (3 at 2.98 and 3 at 3.06 Å)"}, "shortest_distances_of_other_pairs_Å": {"Pr–Mn": 3.67}, "lowest_mixture_of_other_formulas": [{"formula": "PrAs", "space_group": "Fm-3m", "share_of_atoms": 0.727, "formation_energy_eV_per_atom": -1.77, "structure_is_from": "the Materials Project"}, {"formula": "Mn2As", "space_group": "P4/nmm", "share_of_atoms": 0.273, "formation_energy_eV_per_atom": -0.364, "structure_is_from": "the Materials Project"}], "energy_above_that_mixture_meV_per_atom": -20}, "notes_on_the_results": {"notes": ["Through its 6 As, Pr1 shares edges with 9 Pr and 3 Mn, and corners with 3 Pr (Pr–As–Pr 178°) and 6 Mn. Through its 6 As, Pr2 shares edges with 12 Pr, and corners with 6 Pr (Pr–As–Pr 178 to 180°). Through its 4 As, Mn shares edges with 3 Pr and 3 Mn, and corners with 6 Pr and 6 Mn (Mn–As–Mn 111°).", "The formation energy is relative to double hcp Pr, antiferromagnetic δ-Mn (lower in r²SCAN than its usual form) and black As (not its usual form).", "The relaxed crystal is itself among the listed phases, one from the Materials Project, and the Materials Project or the COD lists a sample in its space group.", "Its electrons could fill whole bands, but these overlap the next by at least 1.43 eV."]}, "run_times": {"relaxation_and_ground_state": ["The learned potential PET-OMat, first guess at the structure, which DFT may not use (11 atoms): 10 s on 4 vCPUs (AMD EPYC).", "Our DFT code, r²SCAN single point (11 atoms, 36 k-points, spin-polarised): 11 s on 4 vCPUs (AMD EPYC).", "Our DFT code, r²SCAN single point, 14 runs (spin-polarised): from 8 s (11 atoms, 288 k-points, light settings) to 2.4 min (44 atoms, 108 k-points) on 16 vCPUs (AMD EPYC), summing to 8.3 min.", "Our DFT code, r²SCAN relaxation, 3 runs (spin-polarised, 5 steps): from 19 s (11 atoms, 225 k-points) to 2.8 min (44 atoms, 42 k-points) on 16 vCPUs (AMD EPYC), summing to 3.6 min.", "Our DFT code, r²SCAN single point with band energies (11 atoms, 432 k-points, bands at 111 k-points, spin-polarised): 49 s on 16 vCPUs (AMD EPYC).", "Together these used 3.4 vCPU-hours."]}}